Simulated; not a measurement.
{"formula": "Ba5In2Sb", "space_group": "I4/mcm", "property": "Mössbauer parameters", "of": {"nucleus": "121Sb"}, "method": {"name": "r²SCAN", "program": "dft", "known_error": "In our tests its isomer shifts missed 16 measured ones by 0.5 mm/s on average, and its quadrupole couplings missed 83 measured ones of various elements, three of them Sb's, by 10% in the median."}, "notes": ["The parameters are for atoms at rest. Velocities are for the γ ray of 37.13 keV. The coupling is eQVzz, for the ground level's tabulated quadrupole moment Q of −543 mb (Stone, IAEA, INDC(NDS)-0833, 2021).", "The hyperfine field rests on the calculated magnetic order, leaves out its orbital and dipolar parts, and isn't given as a value. At Sb in Pd₂MnSb it was 15% too large (Phys. Rev. C 13, OSTI 7362589).", "The isomer shift is against InSb, from the density at the nucleus by a straight line that is fitted to the measured shifts of 16 sites. In our tests that line put InSb itself at +0.47 mm/s, and not at zero. How well it ranks similar crystals hasn't been tested.", "Spin–orbit coupling is left out, which can move the gradients at and beside In and Sb. In our tests it moved some heavy elements' by next to nothing, and Bi's in Bi₂Se₃ by over half.", "The gradients are those of the magnetic state, whose order, uneven filling of the orbitals or slight distortion can give a site a gradient or an asymmetry that the structure's symmetry forbids."], "caution": "The crystal's structure or ground state is in some doubt; see the notes after the results.", "values": {"sites": {"Sb": {"isomer_shift_mm_per_s": 1.01, "quadrupole_coupling_mm_per_s": -1.39, "Vzz_1e21_V_per_m2": 3.17, "asymmetry": 0, "Vzz_axis": "along c", "contact_hyperfine_field_T": null}}}, "structure": {"cell": {"a": 9.25, "c": 16.324}, "sites": [["Ba", "4c", 0, 0, 0], ["Ba", "16l", 0.1775, 0.6775, 0.1467], ["In", "8h", 0.3889, 0.8889, 0], ["Sb", "4a", 0, 0, 0.25]], "relaxed_in": "r²SCAN", "starting_structure": "a calculated one from the Alexandria database"}, "ground_state": {"method": "r²SCAN", "program": "dft", "energy_above_hull_meV_per_atom": 16, "magnetic_order": "ferromagnetic", "kind_of_order_is_decided_in_this_method": false}, "notes_on_the_results": {"notes": ["At Sb the calculation gives a contact hyperfine field of +4.6 T, counted as positive along the crystal's net spin moment.", "By Löwdin's projections, Sb's valence shell holds 1.58 s and 3.99 p electrons, of which the p orbital along the axis of Vzz holds 1.33 electrons, and the two across it 1.33 each on average. These counts move charge from anions to cations, so they compare only between sites with like neighbours, and to about 0.03 electron. In our tests an imbalance of under 0.2 electron followed the gradient poorly. In a few test crystals an s electron was worth about −19 mm/s of shift, and a p electron +1.", "The remaining notes are on the crystal's structure and ground state.", "The magnetic order is undecided, since the lowest states are too close to rank with confidence. DFT often gives a metal weak moments that the real one lacks, so this one's may not be real."]}, "run_times": {"this_property": ["r²SCAN single point with electric field gradients, 2 runs (16 atoms, spin-polarised): 53 s (147 k-points) and 86 s (288 k-points) on 16 vCPUs (AMD EPYC).", "r²SCAN single point (16 atoms, 147 k-points, spin-polarised): 61 s on 16 vCPUs (AMD EPYC).", "Together these used 53 vCPU-minutes."]}}